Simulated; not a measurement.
{"formula": "Cs2LiY(BH4)6", "space_group": "Fm-3", "property": "Bader charges", "method": {"name": "r²SCAN, with Bader's analysis of the density", "program": "our DFT code", "known_error": "In our tests on over 100 crystals, our DFT code's and VASP's mean charges of an element differed by 0.01 e in the median, and by about 0.3 e at most, in perchlorates, where our DFT code's match a calculation with all the electrons."}, "notes": ["A Bader charge is not an oxidation state: in a salt it's usually smaller, and in an alloy it also counts how the atoms share the space.", "Our own script averages the atoms' charges, and gives any maximum of the density on a bond between two like atoms of a non-metal or metalloid to those atoms.", "The remaining notes are on the crystal's structure and ground state.", "The gap in r²SCAN is typically 20 to 30% too narrow, by our tests."], "values": {"mean_charges_e": {"Cs": 0.9, "Li": 0.93, "Y": 2.13, "B": 1.81, "H": -0.65}, "mean_basin_volumes_Å3": {"Cs": 37.9, "Li": 4.1, "Y": 13.1, "B": 3.4, "H": 9.5}}, "structure": {"cell": {"a": 11.099}, "sites": [["Cs", "8c", 0.25, 0.25, 0.25], ["Li", "4a", 0, 0, 0], ["Y", "4b", 0.5, 0.5, 0.5], ["B", "24e", 0.2507, 0, 0], ["H", "48h", 0, 0.0911, 0.1909], ["H", "48h", 0, 0.1851, 0.4092]], "relaxed_in": "r²SCAN", "starting_structure": "a calculated one from the Materials Cloud three-dimensional crystals database, as copied in the data set Massive Atomic Diversity"}, "ground_state": {"method": "r²SCAN", "program": "our DFT code", "energy_above_hull_meV_per_atom": 0, "magnetic_order": "none"}, "run_times": {"this_property": ["Our DFT code, r²SCAN single point with Bader charges (34 atoms, 5×5×5 k-mesh): 26 s on 4 vCPUs (AMD EPYC)."]}}